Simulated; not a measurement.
{"series": "Ions by the loss of NMe2 from Al(NMe2)2X, in the gas", "what_changes": "the ligand X", "about": "These values are gathered from the members' own records, and the series may have further members that aren't given here. A pair of members is compared in the methods that have both. The methods disagree on it if two put it in opposite orders, each by more than any stated margin, and it's otherwise too close to tell if one is within that margin. Signs are counted likewise. A percentage is null where the mean size is within the margin. Agreement between methods doesn't show that they're right.", "quantities": [{"quantity": "the threshold at 0 K of dissociative attachment, with the electron on what is lost, in eV", "methods_and_checks": ["A threshold is the least energy that an electron has to bring for the parts at rest, with no barrier or resonance calculated, and a negative one means that the step gives out energy. Single points in PySCF, in a triple-zeta basis with diffuse functions (quadruple zeta for CCSD(T)), on ωB97X-D3(BJ) structures, with a shared spin–orbit shift and, unless the value is vertical, zero-point energy. A member may never have been made. Each ion has the lowest form that any start reached. Other isomers weren't searched for, and may lie lower. Thresholds of attachment aren't checked against measurements."], "members": [{"member": "e⁻ + AlH(NMe2)2 → AlH(NMe2) + NMe2⁻ (X = H)", "ωB97M-V": 3.53, "PBE0-D3(BJ)": 3.28, "r²SCAN-D4": 3.18, "B2GP-PLYP-D3(BJ)": 3.44, "CCSD(T)": 3.45}, {"member": "e⁻ + AlMe(NMe2)2 → AlMe(NMe2) + NMe2⁻ (X = Me)", "ωB97M-V": 3.54, "PBE0-D3(BJ)": 3.29, "r²SCAN-D4": 3.19, "B2GP-PLYP-D3(BJ)": 3.45, "CCSD(T)": 3.47}, {"member": "e⁻ + AlCl(NMe2)2 → AlCl(NMe2) + NMe2⁻ (X = Cl)", "ωB97M-V": 3.51, "PBE0-D3(BJ)": 3.27, "r²SCAN-D4": 3.16, "B2GP-PLYP-D3(BJ)": 3.43, "CCSD(T)": 3.45}, {"member": "e⁻ + Al(NMe2)3 → Al(NMe2)2 + NMe2⁻ (X = NMe2, dimethylamido)", "ωB97M-V": 3.61, "PBE0-D3(BJ)": 3.35, "r²SCAN-D4": 3.23, "B2GP-PLYP-D3(BJ)": 3.51, "CCSD(T)": 3.51}], "agreement": {"margin": 0.05, "all methods": {"on_each_member's_sign": {"agree": 4, "disagree": 0}, "on_each_pair's_order": {"agree": 1, "disagree": 0, "too_close_to_tell": 5}}, "PBE0-D3(BJ) against ωB97M-V": {"on_each_member's_sign": {"agree": 4, "disagree": 0}, "on_each_pair's_order": {"agree": 3, "disagree": 0, "too_close_to_tell": 3}, "mean_difference": -0.25, "mean_absolute_difference_as_percent_of_the_mean_size": 7.0, "mean_absolute_difference_in_changes_between_members_as_percent_of_their_mean_size": 19.4}, "r²SCAN-D4 against ωB97M-V": {"on_each_member's_sign": {"agree": 4, "disagree": 0}, "on_each_pair's_order": {"agree": 1, "disagree": 0, "too_close_to_tell": 5}, "mean_difference": -0.357, "mean_absolute_difference_as_percent_of_the_mean_size": 10.1, "mean_absolute_difference_in_changes_between_members_as_percent_of_their_mean_size": 29.0}, "B2GP-PLYP-D3(BJ) against ωB97M-V": {"on_each_member's_sign": {"agree": 4, "disagree": 0}, "on_each_pair's_order": {"agree": 3, "disagree": 0, "too_close_to_tell": 3}, "mean_difference": -0.09, "mean_absolute_difference_as_percent_of_the_mean_size": 2.5, "mean_absolute_difference_in_changes_between_members_as_percent_of_their_mean_size": 19.4}, "CCSD(T) against ωB97M-V": {"on_each_member's_sign": {"agree": 4, "disagree": 0}, "on_each_pair's_order": {"agree": 2, "disagree": 0, "too_close_to_tell": 4}, "mean_difference": -0.0775, "mean_absolute_difference_as_percent_of_the_mean_size": 2.2, "mean_absolute_difference_in_changes_between_members_as_percent_of_their_mean_size": 41.9}}}, {"quantity": "the threshold at 0 K of dissociative ionisation, in eV", "methods_and_checks": ["A threshold is the least energy that an electron has to bring for the parts at rest, with no barrier or resonance calculated, and a negative one means that the step gives out energy. Single points in PySCF, in a triple-zeta basis with diffuse functions (quadruple zeta for CCSD(T)), on ωB97X-D3(BJ) structures, with a shared spin–orbit shift and, unless the value is vertical, zero-point energy. A member may never have been made. Each ion has the lowest form that any start reached. Other isomers weren't searched for, and may lie lower. The check that follows covers only the members that are marked as within it. On 16 measured thresholds of dissociative ionisation (of halomethanes, three hydrides and three carbonyls), ωB97M-V is off by a mean of 0.25 eV (2.1%), which passes the limit of 3% that was set beforehand, as do its trends."], "members": [{"member": "e⁻ + AlH(NMe2)2 → AlH(NMe2)⁺ + NMe2 + 2 e⁻ (X = H)", "ωB97M-V": 10.52, "PBE0-D3(BJ)": 10.45, "r²SCAN-D4": 10.41, "B2GP-PLYP-D3(BJ)": 10.51, "CCSD(T)": 10.62}, {"member": "e⁻ + AlMe(NMe2)2 → AlMe(NMe2)⁺ + NMe2 + 2 e⁻ (X = Me)", "ωB97M-V": 10.12, "PBE0-D3(BJ)": 10.01, "r²SCAN-D4": 9.98, "B2GP-PLYP-D3(BJ)": 10.11, "CCSD(T)": 10.25}, {"member": "e⁻ + AlCl(NMe2)2 → AlCl(NMe2)⁺ + NMe2 + 2 e⁻ (X = Cl)", "ωB97M-V": 10.96, "PBE0-D3(BJ)": 10.86, "r²SCAN-D4": 10.81, "B2GP-PLYP-D3(BJ)": 10.95, "CCSD(T)": 11.06}, {"member": "e⁻ + Al(NMe2)3 → Al(NMe2)2⁺ + NMe2 + 2 e⁻ (X = NMe2, dimethylamido)", "ωB97M-V": 10.22, "PBE0-D3(BJ)": 10.11, "r²SCAN-D4": 10.06, "B2GP-PLYP-D3(BJ)": 10.18, "CCSD(T)": 10.29}], "agreement": {"margin": 0.05, "all methods": {"on_each_member's_sign": {"agree": 4, "disagree": 0}, "on_each_pair's_order": {"agree": 5, "disagree": 0, "too_close_to_tell": 1}}, "PBE0-D3(BJ) against ωB97M-V": {"on_each_member's_sign": {"agree": 4, "disagree": 0}, "on_each_pair's_order": {"agree": 6, "disagree": 0}, "mean_difference": -0.0975, "mean_absolute_difference_as_percent_of_the_mean_size": 0.9, "mean_absolute_difference_in_changes_between_members_as_percent_of_their_mean_size": 4.6}, "r²SCAN-D4 against ωB97M-V": {"on_each_member's_sign": {"agree": 4, "disagree": 0}, "on_each_pair's_order": {"agree": 6, "disagree": 0}, "mean_difference": -0.14, "mean_absolute_difference_as_percent_of_the_mean_size": 1.3, "mean_absolute_difference_in_changes_between_members_as_percent_of_their_mean_size": 5.7}, "B2GP-PLYP-D3(BJ) against ωB97M-V": {"on_each_member's_sign": {"agree": 4, "disagree": 0}, "on_each_pair's_order": {"agree": 6, "disagree": 0}, "mean_difference": -0.0175, "mean_absolute_difference_as_percent_of_the_mean_size": 0.2, "mean_absolute_difference_in_changes_between_members_as_percent_of_their_mean_size": 3.2}, "CCSD(T) against ωB97M-V": {"on_each_member's_sign": {"agree": 4, "disagree": 0}, "on_each_pair's_order": {"agree": 5, "disagree": 0, "too_close_to_tell": 1}, "mean_difference": 0.1, "mean_absolute_difference_as_percent_of_the_mean_size": 1.0, "mean_absolute_difference_in_changes_between_members_as_percent_of_their_mean_size": 6.4}}}, {"quantity": "the threshold at 0 K of dissociative attachment, with the electron on what remains, in eV", "methods_and_checks": ["A threshold is the least energy that an electron has to bring for the parts at rest, with no barrier or resonance calculated, and a negative one means that the step gives out energy. Single points in PySCF, in a triple-zeta basis with diffuse functions (quadruple zeta for CCSD(T)), on ωB97X-D3(BJ) structures, with a shared spin–orbit shift and, unless the value is vertical, zero-point energy. A member may never have been made. Each ion has the lowest form that any start reached. Other isomers weren't searched for, and may lie lower. Thresholds of attachment aren't checked against measurements."], "members": [{"member": "e⁻ + AlH(NMe2)2 → AlH(NMe2)⁻ + NMe2 (X = H)", "ωB97M-V": 2.85, "PBE0-D3(BJ)": 2.7, "r²SCAN-D4": 2.67, "B2GP-PLYP-D3(BJ)": 2.97, "CCSD(T)": 2.87}, {"member": "e⁻ + AlMe(NMe2)2 → AlMe(NMe2)⁻ + NMe2 (X = Me)", "ωB97M-V": 2.93, "PBE0-D3(BJ)": 2.79, "r²SCAN-D4": 2.75, "B2GP-PLYP-D3(BJ)": 3.01, "CCSD(T)": 2.91}, {"member": "e⁻ + AlCl(NMe2)2 → AlCl(NMe2)⁻ + NMe2 (X = Cl)", "ωB97M-V": 2.12, "PBE0-D3(BJ)": 2.01, "r²SCAN-D4": 2.01, "B2GP-PLYP-D3(BJ)": 2.24, "CCSD(T)": 2.19}, {"member": "e⁻ + Al(NMe2)3 → Al(NMe2)2⁻ + NMe2 (X = NMe2, dimethylamido)", "ωB97M-V": 2.79, "PBE0-D3(BJ)": 2.65, "r²SCAN-D4": 2.59, "B2GP-PLYP-D3(BJ)": 2.9, "CCSD(T)": 2.8}], "agreement": {"margin": 0.05, "all methods": {"on_each_member's_sign": {"agree": 4, "disagree": 0}, "on_each_pair's_order": {"agree": 4, "disagree": 0, "too_close_to_tell": 2}}, "PBE0-D3(BJ) against ωB97M-V": {"on_each_member's_sign": {"agree": 4, "disagree": 0}, "on_each_pair's_order": {"agree": 5, "disagree": 0, "too_close_to_tell": 1}, "mean_difference": -0.135, "mean_absolute_difference_as_percent_of_the_mean_size": 5.1, "mean_absolute_difference_in_changes_between_members_as_percent_of_their_mean_size": 4.8}, "r²SCAN-D4 against ωB97M-V": {"on_each_member's_sign": {"agree": 4, "disagree": 0}, "on_each_pair's_order": {"agree": 6, "disagree": 0}, "mean_difference": -0.168, "mean_absolute_difference_as_percent_of_the_mean_size": 6.3, "mean_absolute_difference_in_changes_between_members_as_percent_of_their_mean_size": 10.8}, "B2GP-PLYP-D3(BJ) against ωB97M-V": {"on_each_member's_sign": {"agree": 4, "disagree": 0}, "on_each_pair's_order": {"agree": 5, "disagree": 0, "too_close_to_tell": 1}, "mean_difference": 0.107, "mean_absolute_difference_as_percent_of_the_mean_size": 4.0, "mean_absolute_difference_in_changes_between_members_as_percent_of_their_mean_size": 5.2}, "CCSD(T) against ωB97M-V": {"on_each_member's_sign": {"agree": 4, "disagree": 0}, "on_each_pair's_order": {"agree": 5, "disagree": 0, "too_close_to_tell": 1}, "mean_difference": 0.02, "mean_absolute_difference_as_percent_of_the_mean_size": 1.1, "mean_absolute_difference_in_changes_between_members_as_percent_of_their_mean_size": 11.2}}}]}